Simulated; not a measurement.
{"formula": "NiUS3", "space_group": "Pnma", "property": "orbital make-up of the electronic states", "method": {"name": "r²SCAN, with Löwdin's projections of the states", "program": "our DFT code", "known_error": "In our tests on 61 crystals, our DFT code and VASP agreed within 0.05 eV on a centre and 1 point on a share nine times in ten, but another choice of orbitals often changes a share by 10 to 60% of itself, and typically moves a centre by 0.1 eV, or by 0.3 for an early metal's d and 0.7 for a metal's p."}, "notes": ["Our DFT code projects the states on free atoms' orbitals, made orthogonal by Löwdin's method, and our own script averages over energy, so counts and shares are approximate.", "A shell's centre is the mean energy of the middle 80% of its filled states, over all its element's atoms, and its marks are the means around their 10% and 90% points. Its count includes its share of the bonds, so a formally empty shell has one too.", "Energies are from the Fermi level, and states are counted down to −12 eV, or −17 for U 6d and S 3p. A shell may have gaps between its marks, so its centre is a mean and needn't be a level. Weight in a distant band can pull a mark far out, and the centre too.", "In reality the 5f states of U are much changed by spin–orbit coupling and by correlation, which are left out, so their figures are only a rough guide.", "Densities of states are of both spins, and are converged to about 5%, except beside narrow peaks and in dips. Those at the Fermi level are averaged over about 0.1 eV, so beside a steep edge they take in its tail.", "The rest of the states lies in shells that aren't named, such as most elements' outer s, or in no orbital, as between the atoms. Most metals' empty p shells aren't projected on, so their neighbours' counts and shares take in part of that weight.", "The d shell of U is wide enough to take in part of the neighbours' states, so its weight in the filled states and at the Fermi level can be too high.", "The remaining notes are on the crystal's structure and ground state.", "A partly filled 5f shell has several states in r²SCAN, and a calculation can end in one that is up to 0.1 eV per atom above the lowest, with another gap and another ranking of the magnetic orders.", "The ground state's moments on uranium are the spins alone, without the orbital moments that spin–orbit coupling brings. The real moments on uranium, and their order, may be quite different, or they may vanish.", "r²SCAN puts the filled 5f levels of uranium too high and the empty ones too low, which can close a gap, and then makes its magnetic order unreliable.", "r²SCAN can give a metal moments that are too large, or that the real one lacks, and can choose the wrong order."], "caution": "The crystal's structure or ground state is in some doubt; see the notes after the results.", "structure": {"cell": {"a": 7.602, "b": 8.297, "c": 5.91}, "sites": [["Ni", "4a", 0, 0, 0], ["U", "4c", 0.1243, 0.25, 0.4344], ["S", "4c", 0.4581, 0.25, 0.6335], ["S", "8d", 0.1539, 0.5494, 0.6854]], "relaxed_in": "r²SCAN", "starting_structure": "a calculated one from the Materials Project"}, "values": {"filled_shells": {"Ni 3d": {"electrons_per_atom": 8.7, "centre_eV": -2.0, "lower_mark_eV": -4.4, "upper_mark_eV": -0.7}, "U 6d": {"electrons_per_atom": 2.4, "centre_eV": null, "lower_mark_eV": null, "upper_mark_eV": -1.9}, "U 5f": {"electrons_per_atom": 2.9, "centre_eV": -1.03, "lower_mark_eV": -3.3, "upper_mark_eV": -0.4}, "S 3p": {"electrons_per_atom": 4.5, "centre_eV": -3.71, "lower_mark_eV": -5.8, "upper_mark_eV": -1.4}}, "states_at_the_fermi_level_per_eV_per_atom": 0.065, "mean_states_per_eV_per_atom_in_ranges_from_the_fermi_level": {"−1.5 to 0 eV": 1.0, "−0.3 to 0 eV": 0.19, "0 to 0.3 eV": 0.33, "0 to 1.5 eV": 0.85}, "shares_at_the_fermi_level_percent": {"Ni 3d": 38, "U 5f": 26, "S 3p": 26, "U 6d": 5, "the rest": 5}, "states_at_the_fermi_level_per_eV_per_atom_of_its_element": {"Ni 3d": 0.12, "U 6d": 0.017, "U 5f": 0.085, "S 3p": 0.028}}, "ground_state": {"method": "r²SCAN", "program": "our DFT code", "energy_above_hull_meV_per_atom": 29, "magnetic_order": "ferromagnetic"}, "notes_on_the_results": {"notes": ["Part of U 6d lies far down, among the s bands, which pull its lower mark down to −13.3 eV, and can pull its centre too, which comes out at −5.69 eV, so neither is given as a value.", "Within 1.5 eV of the Fermi level the density of states, per eV and atom and averaged over about 0.1 eV, is highest (1.92) at the upper end of that range. Within 1.5 eV of the Fermi level it is lowest (0.057) at −0.05 eV.", "The remaining notes are on the crystal's structure and ground state.", "The ground state's bands, in r²SCAN, touch or overlap only slightly, and that functional can close a real gap.", "Spin–orbit coupling takes the ground state's density of states at the Fermi level from 0.07 to 0.09 per eV per atom."]}, "run_times": {"this_property": ["Our DFT code, r²SCAN single point with density of states (20 atoms, 150 k-points, 792-point k-mesh for the density of states, spin-polarised): 2.7 min on 16 vCPUs (AMD EPYC)."]}}